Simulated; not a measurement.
{"formula": "TlPuWO6", "space_group": "Imma", "property": "relaxed structure and formation energy", "method": {"name": "r²SCAN+U (U = 1 eV on Pu and 3 eV on W)", "program": "dft", "known_error": "On 18 oxides and halides of Np and Pu in our tests, each left out of the fit of its elements' energies, it missed measured formation enthalpies by 0.04 eV per atom on average, but, partly against estimated enthalpies, it put some halides 0.05 to 0.27 too low."}, "notes": ["A learned potential took the relaxation's first steps, and DFT finished it. No distortion of lower symmetry was looked for, except any that an order of spins or orbitals brings, so the crystal may be unstable against one.", "The values with spin–orbit coupling rest on a further run, with no atom moved and the spins started along c. All the others leave it out.", "The hull is built from a list of measured and predicted phases of these elements, in the same method. Most of those were relaxed by a learned potential and then loosely by DFT, which in a few left the potential's cell as it was.", "The energies of the metals with a U, and of O₂, F₂ and Cl₂, each have a shift that is fitted to measured formation enthalpies.", "The density takes Pu's mass number as 244.", "A label such as O1 counts that element's sites, in the structure's order.", "The formation energy is relative to hcp Tl, Pu's fitted energy, W's fitted energy and O₂'s fitted energy.", "Our list of phases has no other structure of this formula, so none was compared.", "The moments on plutonium are the spins alone, without the orbital moment, which opposes the spin and is usually as large or larger. The real moments on plutonium, and their order, may be quite different, or they may vanish.", "Plutonium has no stable isotope, so this crystal is radioactive.", "The formation energy isn't corrected for spin–orbit coupling.", "In our tests on NpO₂ and PuO₂, the gap in r²SCAN+U was 0.9 to 1.4 eV too narrow (against the measured gaps in McCleskey et al., J. Appl. Phys. 113, 013515, 2013).", "With spin–orbit coupling a gap in r²SCAN+U is usually too narrow, so it needn't be nearer the real one than the gap without.", "r²SCAN+U can choose the wrong magnetic order, or give one to a crystal that really has none."], "caution": "Some of these results are doubtful; see the notes after them.", "structure": {"cell": {"a": 7.376, "b": 7.654, "c": 10.831}, "sites": [["Tl", "4e", 0, 0.25, 0.6659], ["Pu", "4a", 0, 0, 0], ["W", "4c", 0.25, 0.25, 0.25], ["O", "4e", 0, 0.25, 0.2969], ["O", "4e", 0, 0.25, 0.9166], ["O", "16j", 0.2016, 0.0714, 0.1318]], "relaxed_in": "r²SCAN+U (U = 1 eV on Pu and 3 eV on W)", "before_relaxation": {"source": "a calculated one from the Alexandria database", "space_group": "Imma", "cell": {"a": 7.491, "b": 7.722, "c": 10.925}, "sites": [["Tl", "4e", 0, 0.25, 0.6594], ["Pu", "4a", 0, 0, 0], ["W", "4c", 0.25, 0.25, 0.25], ["O", "4e", 0, 0.25, 0.2993], ["O", "4e", 0, 0.25, 0.922], ["O", "16j", 0.2004, 0.07, 0.1304]]}}, "values": {"formation_energy_eV_per_atom": -2.262, "energy_above_hull_meV_per_atom": 144, "band_gap_eV": 1.39, "gap_is_direct": false, "least_direct_gap_eV": 1.5, "density_g_per_cm3": 7.91, "volume_Å3_per_atom": 16.98, "magnetic_order": "ferromagnetic", "kind_of_order_is_decided_in_this_method": true, "net_moment_μB_per_formula_unit": 3.0, "band_gap_with_spin_orbit_eV": 1.21, "dimensions_of_bonding": 3, "is_polar": false, "nearest_neighbours_Å": {"W–O": 1.91, "Pu–O": 2.12, "Tl–O": 2.71}, "neighbours": {"Tl": "1 O at 2.71 Å [4 more O at 3.32 Å]", "Pu": "6 O (2 at 2.12 and 4 at 2.13 Å) [PuO₆ octahedron, angles 87 to 93°]", "W": "6 O at 1.91 Å [WO₆ octahedron]", "O1": "2 W at 1.91 Å (149° apart)", "O2": "2 Pu at 2.12 Å (129° apart) and 1 Tl at 2.71 Å", "O3": "1 W at 1.91 Å and 1 Pu at 2.13 Å"}, "shortest_distances_of_other_pairs_Å": {"W–W": 3.69, "Pu–W": 3.79, "Pu–Pu": 3.83}, "lowest_mixture_of_other_formulas": [{"formula": "Tl2W4O13", "space_group": "P1", "share_of_atoms": 0.44, "formation_energy_eV_per_atom": -2.048, "structure_is_by_analogy": true}, {"formula": "PuO2", "space_group": "Fm-3m", "share_of_atoms": 0.333, "formation_energy_eV_per_atom": -3.613, "structure_is_from": "the Materials Project"}, {"formula": "Tl6WO12", "space_group": "R-3", "share_of_atoms": 0.176, "formation_energy_eV_per_atom": -1.155, "structure_is_from": "the Materials Project"}, {"formula": "Tl2W2O7", "space_group": "P2_1/c", "share_of_atoms": 0.051, "formation_energy_eV_per_atom": -1.925, "structure_is_by_analogy": true}], "energy_above_that_mixture_meV_per_atom": 144}, "notes_on_the_results": {"notes": ["Through its 6 O, Pu shares corners with 2 Pu (Pu–O–Pu 129°) and 4 W. Through its 6 O, W shares corners with 4 Pu and 2 W (W–O–W 149°). That count leaves out Tl.", "Occupations of the f and d shells' natural orbitals, out of 1 for each spin, with U = 1 eV on Pu and 3 eV on W: Pu, majority 0.98 × 3, 0.34, 0.31, 0.28, 0.00 and minority 0.21, 0.20, 0.19, 0.07 × 2, 0.06, 0.00; W, majority 0.40, 0.39, 0.34 × 2, 0.32 and minority 0.40, 0.39, 0.32 × 2, 0.31. These 5f orbitals are found without spin–orbit coupling, which would mix them, so the real states are combinations of them.", "The electrons with a U may settle in several states, and this is the lowest that a search found in this cell.", "The band gap is indirect, from Γ to the zone-boundary point k = (0, 0.5, 0.5). Both edges of the gap belong to the majority spin. The least direct gap within one spin lies at the zone-boundary point k = (0, 0, 1). Here k is in the reciprocal axes of the conventional cell."]}, "run_times": {"relaxation_and_ground_state": ["The learned potential PET-OMat, first guess at the structure, which DFT may not use (18 atoms): 13 s on 4 vCPUs (AMD EPYC).", "r²SCAN+U single point, 10 runs (18 atoms): from 20 s (3×3×3 k-mesh, light settings) to 76 s (4×4×4 k-mesh, spin-polarised, light settings) on 4 vCPUs (Intel Xeon), summing to 8.2 min.", "r²SCAN+U single point, 8 runs (spin-polarised): from 23 s to 2.5 min (both of those: 36 atoms, 24 k-points, light settings) on 16 vCPUs, summing to 12 min.", "r²SCAN+U search for the lowest filling of the orbitals, 2 runs (18 atoms, 2×2×2 k-mesh, spin-polarised, light settings): 32 s to 9.9 min each on 4 vCPUs (Intel Xeon).", "r²SCAN+U relaxation, 5 runs (spin-polarised): from 34 s (18 atoms, 5×5×5 k-mesh, 2 steps) to 18 min (72 atoms, 32 k-points, 2 steps) on 16 vCPUs, summing to 27 min.", "r²SCAN+U single point with band energies, 2 runs (18 atoms, 128 k-points, spin-polarised): 52 s (bands at 33 k-points) and 63 s (bands at 54 k-points) on 16 vCPUs (Intel Xeon).", "r²SCAN+U single point with band energies (18 atoms, 3×3×3 k-mesh, bands at 12 k-points, spin-polarised): 93 s on 4 vCPUs (Intel Xeon).", "r²SCAN+U+SOC single point with band energies, 2 runs (18 atoms, 3×3×3 k-mesh): 2.1 min (bands at 12 k-points) and 5.7 min (with a search for the band edges over many further k-points) on 16 vCPUs (Intel Xeon).", "Together these used 14 vCPU-hours."]}}